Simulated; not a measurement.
{"formula": "RbYbF3", "space_group": "Pm-3m", "property": "optical response and colour of a metal", "method": {"name": "r²SCAN", "program": "dft", "known_error": "In our tests on 21 metals, its reflectance near 633 nm missed the measured one by 4 percentage points in the median, but by 19 to 28 in copper, TiN and AuAl₂, and in an earlier test by 38 in VN."}, "notes": ["The spectrum is that of independent particles, without local fields or spin–orbit coupling. The free electrons' damping isn't calculated, but taken as 0.1 eV. The transitions between bands are smeared by 0.1 eV, and their lifetimes, which would smooth peaks and dips, are left out.", "A reflectance is a flat surface's at normal incidence, and the colour is that of its mirror reflection in daylight. They and ε are means over polarisations. The film is free-standing and has that mean ε, and the sunlight is AM1.5G. The sphere is far smaller than the wavelength, and a value for a range is a mean over photon energy.", "These are the figures of the magnetic order that is given, and can change much with that order. The plasma energy and colour can be far off if the moments are false. Correlation, which makes the electrons of a narrow f band heavier, is left out, so the real plasma energies are probably lower. r²SCAN misplaces the f levels of Yb, so the transitions from or to them are unreliable.", "The lowest plasmon is taken as the first energy at which ε₁ rises through zero with an ε₂ under 2, or under 5 if that zero is sharp. The strongest peak of energy loss can lie far higher.", "The remaining notes are on the crystal's structure and ground state.", "r²SCAN binds trivalent Yb too weakly, by about 0.6 eV for each Yb atom beyond its usual error, and divalent YbCl₂ by 0.4, in our tests against measurement.", "r²SCAN can give a metal moments that are too large, or that the real one lacks, and can choose the wrong order."], "caution": "The crystal's structure or ground state is in some doubt; see the notes after the results.", "values": {"unscreened_plasma_energy_of_free_electrons_eV": 1.44, "lowest_plasmon_eV": 0.99, "interband_onset_eV": null, "width_of_clear_window_above_plasmon_eV": 1.78, "reflectance_percent": {"450 nm": 8, "550 nm": 4, "633 nm": 3, "650 nm": 3}, "permittivity_at_633_nm": {"ε1": 2.0, "ε2": 0.12}, "interband_ε2": {"0.5 eV": 0.24, "0.75 eV": 0.12, "1 eV": 0.09, "1.25 eV": 0.08, "1.5 eV": 0.08, "2 eV": 0.09, "3 eV": 1.4, "5 eV": 0.06}, "colour_CIELAB": {"L*": 25, "a*": -1, "b*": -13, "C*": 13}, "sunlight_absorbed_by_an_opaque_piece_percent": 87, "daylight_through_a_10_nm_film_percent": 97, "absorption_of_a_small_sphere_in_water_um2_per_um3": {"400 to 700 nm": 4.1, "700 to 1350 nm": 1.4}, "mean_interband_ε2_from_800_to_2500_nm": 0.11}, "structure": {"cell": {"a": 4.542}, "sites": [["Rb", "1a", 0, 0, 0], ["Yb", "1b", 0.5, 0.5, 0.5], ["F", "3c", 0, 0.5, 0.5]], "relaxed_in": "r²SCAN", "starting_structure": "a calculated one from the Materials Project"}, "ground_state": {"method": "r²SCAN", "program": "dft", "energy_above_hull_meV_per_atom": 20, "magnetic_order": "ferromagnetic", "kind_of_order_is_decided_in_this_method": false}, "notes_on_the_results": {"notes": ["With the transitions between bands, the lowest plasmon lies at 0.99 eV, where the mean ε₁ rises through zero and ε₂, with the free electrons' part, is 0.30.", "Up to 8 eV, the mean ε₂ of the transitions between bands has local peaks of 1.7 at 3.2 eV and 0.44 at 6.8 eV. It is already over 1 at 0.3 eV, the lowest energy that is looked at, so no onset is given. But it falls under 1 higher up. Counting only energies below 5 eV, it stays there longest from 0.31 eV, and that stretch ends at 2.77 eV. It stays under 1 from the plasmon up to 2.77 eV, which is a clear window of 1.78 eV.", "Between 0.5 and 5 eV, a small sphere of it in water absorbs with its most prominent peak at 0.64 eV, where its cross-section for each volume is 74 μm² per μm³ and ε is −3.5 + 0.92i. The sphere's plasmon needs ε₁ near −3.5 and a small ε₂.", "The remaining notes are on the crystal's structure and ground state.", "Another structure of this formula, one built by analogy in space group Pnma, lies 5 meV per atom below the crystal.", "The magnetic order is undecided, since no order with opposed spins was tried.", "r²SCAN puts ytterbium's filled 4f states too high, which often closes a gap, and then makes its magnetic order unreliable. In that functional the crystal's electrons nearly fill whole bands, so the real one may well be a semiconductor.", "Spin–orbit coupling takes the ground state's density of states at the Fermi level from 0.66 to 0.00 per eV per atom. So large a change may come from a sharp peak, and is then unreliable.", "Its moment on Yb probably comes from its 4f states lying too high, since divalent Yb has none."]}, "run_times": {"this_property": ["r²SCAN single point with independent-particle optics (5 atoms, 11×11×11 k-mesh, 33 empty bands, spin-polarised): 5.4 min on 4 vCPUs (AMD EPYC)."]}}